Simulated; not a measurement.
{"series": "A metal's adatom takes a ligand from the terrace and desorbs (the metal and its face: Ru on Ru(0001); the element that it takes: F; its other ligands, which are O atoms: 0; the atoms of that element on the cell's terrace: 1)", "what_changes": "the atoms of that element that it already has", "about": "These values are gathered from the members' own records, and the series may have further members that aren't given here. A pair of members is compared in the methods that have both. The methods disagree on it if two put it in opposite orders, each by more than any stated margin, and it's otherwise too close to tell if one is within that margin. Signs are counted likewise. A percentage is null where the mean size is within the margin. Agreement between methods doesn't show that they're right.", "quantities": [{"quantity": "the barrier to the ligand's uptake, from the lowest earlier minimum, in eV"}, {"quantity": "the reaction energy of the ligand's uptake, to the lowest adsorbed product found, in eV", "methods_and_checks": ["Plane-wave PAW DFT on slabs in the DFT code, with no zero-point terms. A learned potential proposed the structures, r²SCAN+rVV10 converged them, and any other method is a single point on those. This sort of step hasn't been checked against measurements. In a related check of 14 measured bonds of H, O, Cl and I atoms to metals, r²SCAN+rVV10 overbound by a mean 12% (28% in the four with a halogen), where RPBE erred by 5%. RPBE has no dispersion term, so can put a state that dispersion binds, as it does a large adsorbed molecule, far too high. The methods' agreement is therefore also counted without it."]}, {"quantity": "the desorption energy of the lowest adsorbed product found, in eV", "methods_and_checks": ["Plane-wave PAW DFT on slabs in the DFT code, with no zero-point terms. A learned potential proposed the structures, r²SCAN+rVV10 converged them, and any other method is a single point on those. This sort of step hasn't been checked against measurements. In a related check of 14 measured bonds of H, O, Cl and I atoms to metals, r²SCAN+rVV10 overbound by a mean 12% (28% in the four with a halogen), where RPBE erred by 5%. RPBE has no dispersion term, so can put a state that dispersion binds, as it does a large adsorbed molecule, far too high. The methods' agreement is therefore also counted without it."], "agreement": {"margin": 0.03, "all methods but RPBE": {"on_each_pair's_order": {"agree": 11, "disagree": 4}}, "all methods": {"on_each_pair's_order": {"agree": 10, "disagree": 4, "too_close_to_tell": 1}}, "rev-vdW-DF2 against r²SCAN+rVV10": {"on_each_pair's_order": {"agree": 11, "disagree": 4}, "mean_difference": -0.202, "mean_absolute_difference_as_percent_of_the_mean_size": 7.1}, "RPBE against r²SCAN+rVV10": {"on_each_pair's_order": {"agree": 12, "disagree": 2, "too_close_to_tell": 1}, "mean_difference": -1.56, "mean_absolute_difference_as_percent_of_the_mean_size": 32.9}}}, {"quantity": "the reaction energy, to the product in the gas, in eV", "methods_and_checks": ["Plane-wave PAW DFT on slabs in the DFT code, with no zero-point terms. A learned potential proposed the structures, r²SCAN+rVV10 converged them, and any other method is a single point on those. This sort of step hasn't been checked against measurements. In a related check of 14 measured bonds of H, O, Cl and I atoms to metals, r²SCAN+rVV10 overbound by a mean 12% (28% in the four with a halogen), where RPBE erred by 5%. RPBE has no dispersion term, so can put a state that dispersion binds, as it does a large adsorbed molecule, far too high. The methods' agreement is therefore also counted without it."], "agreement": {"margin": 0.03, "all methods but RPBE": {"on_each_pair's_order": {"agree": 12, "disagree": 3}}, "all methods": {"on_each_pair's_order": {"agree": 9, "disagree": 5, "too_close_to_tell": 1}}, "rev-vdW-DF2 against r²SCAN+rVV10": {"on_each_pair's_order": {"agree": 12, "disagree": 3}, "mean_difference": -0.197, "mean_absolute_difference_as_percent_of_the_mean_size": 7.4}, "RPBE against r²SCAN+rVV10": {"on_each_pair's_order": {"agree": 9, "disagree": 5, "too_close_to_tell": 1}, "mean_difference": -1.69, "mean_absolute_difference_as_percent_of_the_mean_size": 33.6}}}]}